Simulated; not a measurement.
{"formula": "BiAsS3", "space_group": "Pnma", "property": "relaxed structure and formation energy", "method": {"name": "r²SCAN+rVV10", "program": "dft", "known_error": "On crystals of molecules or chains in our tests, it missed measured formation enthalpies by 0.07 eV per atom and volumes by 3% on average. Its competing phases and elements may have used any of our builds. Put on one zero, their energies agreed within 0.13 meV per atom in nine of ten, but about one magnetic run in fifty ended in another state."}, "notes": ["A learned potential took the relaxation's first steps, and DFT finished it. No distortion of lower symmetry was looked for, except any that an order of spins or orbitals brings, so the crystal may be unstable against one.", "The values with spin–orbit coupling rest on a further run, with no atom moved. All the others leave it out. In our tests on four compounds of Pb, formation energies lay 0.12 eV per atom below measured enthalpies on average without the coupling, and 0.03 below with it.", "The hull is built from a list of measured and predicted phases of these elements, in the same method. Most of those were relaxed by a learned potential and then loosely by DFT, which in a few left the potential's cell as it was.", "Without spin–orbit coupling, which lowers free atoms of Tl, Pb, Bi and Po, the cohesive energy is too high.", "A label such as S1 counts that element's sites, in the structure's order.", "The formation energy is relative to rhombohedral Bi, grey As and orthorhombic S₈.", "Our list of phases has no other structure of this formula, so none was compared.", "With spin–orbit coupling a gap in r²SCAN+rVV10 is usually too narrow, so it needn't be nearer the real one than the gap without."], "caution": "Some of these results are doubtful; see the notes after them.", "structure": {"cell": {"a": 9.406, "b": 3.783, "c": 13.197}, "sites": [["Bi", "4c", 0.0041, 0.25, 0.1391], ["As", "4c", 0.1549, 0.25, 0.5696], ["S", "4c", 0.1611, 0.25, 0.973], ["S", "4c", 0.3028, 0.25, 0.7099], ["S", "4c", 0.4859, 0.25, 0.1263]], "relaxed_in": "r²SCAN+rVV10", "before_relaxation": {"source": "a calculated one from the Alexandria database", "space_group": "Pnma", "cell": {"a": 9.945, "b": 3.825, "c": 13.179}, "sites": [["Bi", "4c", 0.0108, 0.25, 0.1371], ["As", "4c", 0.1632, 0.25, 0.5663], ["S", "4c", 0.1563, 0.25, 0.9683], ["S", "4c", 0.3062, 0.25, 0.7065], ["S", "4c", 0.4698, 0.25, 0.1251]]}}, "values": {"formation_energy_eV_per_atom": -0.264, "energy_above_hull_meV_per_atom": 49, "cohesive_energy_eV_per_atom": 3.23, "band_gap_eV": 1.01, "gap_is_direct": false, "least_direct_gap_eV": 1.09, "density_g_per_cm3": 5.38, "volume_Å3_per_atom": 23.48, "magnetic_order": "none", "formation_energy_with_spin_orbit_eV_per_atom": -0.202, "band_gap_with_spin_orbit_eV": 0.9, "least_direct_gap_with_spin_orbit_eV": 0.98, "dimensions_of_bonding": 1, "is_polar": false, "nearest_neighbours_Å": {"As–S": 2.32, "Bi–S": 2.64}, "neighbours": {"Bi": "6 S at 2.64 to 3.10 Å", "As": "5 S (1 at 2.32, 2 at 2.43 and 2 at 2.86 Å)", "S1": "3 Bi (1 at 2.64 and 2 at 2.86 Å) and 2 As at 2.86 Å", "S2": "1 As at 2.32 Å and 2 Bi at 2.78 Å", "S3": "2 As at 2.43 Å (102° apart) and 1 Bi at 3.10 Å"}, "shortest_distances_of_other_pairs_Å": {"Bi–Bi": 3.78}, "lowest_mixture_of_other_formulas": [{"formula": "As2S3", "space_group": "P2_1/c", "share_of_atoms": 0.5, "formation_energy_eV_per_atom": -0.172, "structure_is_from": "the Materials Project"}, {"formula": "Bi2S3", "space_group": "Pnma", "share_of_atoms": 0.5, "formation_energy_eV_per_atom": -0.454, "structure_is_from": "the Materials Project"}], "energy_above_that_mixture_meV_per_atom": 49}, "notes_on_the_results": {"notes": ["Through its 6 S, Bi shares edges with 4 Bi and 3 As, and corners with 4 As. Through its 5 S, As shares edges with 3 Bi and 2 As, and corners with 4 Bi.", "The strongest bonds, judged by their lengths, form chains, and the shortest contact between those is As–S at 3.03 Å.", "No moments survive from a start with parallel spins.", "The band gap is indirect, from a point near k = (0, 0.17, 0) to a point near k = (0.44, 0, 0). The least direct gap lies at a point near k = (0.39, 0, 0). Here k is in the reciprocal axes of the conventional cell.", "Spin–orbit coupling narrows the gap in r²SCAN+rVV10 little, if at all. In our tests on such compounds of Pb, Bi or Po, that gap was typically 20 to 30% narrower than HSE06's, which may itself be too wide."]}, "run_times": {"relaxation_and_ground_state": ["The learned potential PET-MAD, first guess at the structure, which DFT may not use (20 atoms): 16 s on 4 vCPUs (AMD EPYC).", "r²SCAN+rVV10 single point, 2 runs (20 atoms): 9 s (16 k-points) and 20 s (20 k-points, spin-polarised) on 4 vCPUs (AMD EPYC).", "r²SCAN+rVV10 relaxation, 2 runs (20 atoms): 8 s (84 k-points, 2 steps) and 18 s (20 k-points, 11 steps) on 16 vCPUs (AMD EPYC).", "r²SCAN+rVV10 single point with band energies, 3 runs (20 atoms, 20 k-points): from 8 s (bands at 26 k-points) to 28 s (bands at 68 k-points) on 16 vCPUs, summing to 44 s.", "r²SCAN+rVV10 single point with band energies (20 atoms, 20 k-points, bands at 7 k-points): 11 s on 4 vCPUs (AMD EPYC).", "r²SCAN+rVV10+SOC single point with band energies, 2 runs (20 atoms, 16 k-points): 17 s (with a search for the band edges over many further k-points) and 19 s (bands at 15 k-points) on 16 vCPUs (AMD EPYC).", "Together these used 32 vCPU-minutes."]}}